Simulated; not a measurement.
{"formula": "Ag6RuCl12", "space_group": "R-3", "property": "magnetic ordering temperature, exchange couplings and magnons", "method": {"name": "r²SCAN linear response, with a classical Monte Carlo", "program": "The DFT code and UppASD 6.0.2"}, "notes": ["These values belong to the calculated collinear order, which may well not be the real one, and another order would have others.", "The spins are turned slightly, with all the electrons free to relax, and the energy is mapped on E = −Σ J e·e over pairs of unit vectors, so a positive J favours parallel spins.", "The model leaves out anisotropy, which can hold a collinear order against a small gain.", "The Curie–Weiss temperature is much rougher than an ordering temperature, and can have the wrong sign where couplings compete.", "A coupling's neighbours are the number of such pairs that an atom of its first site has, on average.", "The remaining notes are on the crystal's structure and ground state.", "Without a U, r²SCAN+rVV10 can turn an insulating oxide or halide with moments into a metal.", "r²SCAN+rVV10 can give a metal moments that are too large, or that the real one lacks, and can choose the wrong order."], "caution": "Some of these results are doubtful; see the notes after them.", "values": {"curie_temperature_K": null, "mean_field_temperature_K": null, "curie_weiss_temperature_K": -13, "model_keeps_the_order": false, "magnon_bandwidth_meV": null, "mean_spins_with_what_they_induce_μB": {"Ru": 2.01}, "chief_couplings": [{"pair": "Ru–Ru", "distance_Å": 7.59, "neighbours": 6, "J_meV": 0.51}, {"pair": "Ru–Ru", "distance_Å": 10.13, "neighbours": 6, "J_meV": -0.01}, {"pair": "Ru–Ru", "distance_Å": 11.29, "neighbours": 6, "J_meV": -1.36}, {"pair": "Ru–Ru", "distance_Å": 13.6, "neighbours": 6, "J_meV": 0.27}, {"pair": "Ru–Ru", "distance_Å": 17.68, "neighbours": 12, "J_meV": 0.08}, {"pair": "Ru–Ru", "distance_Å": 19.56, "neighbours": 6, "J_meV": -0.14}, {"pair": "Ru–Ru", "distance_Å": 22.59, "neighbours": 6, "J_meV": -0.2}]}, "structure": {"cell": {"a": 11.293, "c": 11.632}, "sites": [["Ag", "18f", 0.0273, 0.2607, 0.6384], ["Ru", "3a", 0, 0, 0], ["Cl", "18f", 0.011, 0.2035, 0.3833], ["Cl", "18f", 0.029, 0.1811, 0.8859]], "relaxed_in": "r²SCAN+rVV10", "starting_structure": "a calculated one from the Alexandria database"}, "ground_state": {"method": "r²SCAN+rVV10", "program": "dft", "energy_above_hull_meV_per_atom": 8, "magnetic_order": "ferromagnetic", "kind_of_order_is_decided_in_this_method": false}, "notes_on_the_results": {"notes": ["An oxide or a halide without a gap is often a false metal, whose couplings can be far from the real crystal's.", "In this calculation it is a metal.", "All of one atom's couplings add up to: Ru −3.46 meV. The model fades them out between 12 and 24 Å, and each sum is of the faded ones, though the chief couplings are given whole.", "Cooled in UppASD, the model ends in a spiral with a period of about 15 Å, 3.7 meV per spin below this order. In that state the Ru–Ru pairs at 7.59 Å that are parallel in this order have a mean cosine of −0.03, and the Ru–Ru pairs at 11.29 Å that are parallel in this order have a mean cosine of −0.50.", "In a classical Monte Carlo (UppASD) the cooled state orders at 5.0 K, against 15 K in mean field. Since that state isn't the collinear order that was calculated, neither of its temperatures is given as a value. Couplings from small turns may not hold so far from the calculated order, so they suggest only that turning some spins would lower it.", "The response is on a k-mesh of 250 points, with a smearing of 0.1 eV.", "A metal's distant couplings converge slowly. In our test on 142 metals of up to 16 atoms, by the force theorem, a k-mesh 1.5 times as fine, with the couplings faded out by 36 Å, changed the mean-field temperature by a median 1%. It changed those stiffnesses and magnon speeds that we would give as values by a median 3%, and one in ten by over 14%, and it reversed the order's stability against small turns in 9 of the metals.", "The remaining notes are on the crystal's structure and ground state.", "The crystal's relaxation moved far from the starting structure.", "The crystal's strongest bonds, judged by their lengths, formed layers before its relaxation, and now form a three-dimensional network.", "The magnetic order is undecided, since the lowest states are too close to rank with confidence.", "The Ru ions lie on a symmetry axis and, by a rough count from the net moment, may have their d level partly filled. Uniform strains that split it led to no clearly lower state, but no run started from a Jahn–Teller distortion that alternates from ion to ion. So r²SCAN+rVV10 could have missed a gap that needs such a distortion, or an order of the orbitals or charges.", "The ground state leaves out spin–orbit coupling, which is strong on Ru, and can change or remove the moments, and with them the order and any gap."]}, "run_times": {"this_property": ["r²SCAN single point (19 atoms, 54 k-points, spin-polarised, light settings): 9 s on 16 vCPUs (Intel Xeon).", "r²SCAN single point with exchange couplings (19 atoms, 250 k-points, spin-polarised): 5.7 min on 16 vCPUs (Intel Xeon).", "UppASD, classical Heisenberg Monte Carlo temperature scan with the model's ground state (1 spin and 71 couplings per cell, supercells of some thousands of spins): 2.8 min on 2 vCPUs (AMD EPYC).", "Together these used 1.7 vCPU-hours."]}}